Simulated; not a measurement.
{"formula": "MgGeS3", "space_group": "P2_1/c", "property": "band gap under pressure", "method": {"name": "r²SCAN+rVV10, from cells of slightly less and more volume with the shape and atoms relaxed, at 0 K", "program": "dft", "known_error": "In our tests of r²SCAN on nine mostly stiff crystals without moments, the gap's dE/d ln V was on average 1.0 eV from the measured one and its dE/dP 7 meV per GPa, though a soft crystal's error per GPa can be many times that."}, "notes": ["Its molecules, chains or layers are only weakly bound to one another, so the modulus, and any slope per GPa, is rough.", "The remaining notes are on the crystal's structure and ground state.", "The gap in r²SCAN+rVV10 is typically 20 to 30% too narrow, by our tests."], "structure": {"cell": {"a": 8.543, "b": 8.462, "c": 6.748, "beta": 94.49}, "sites": [["Mg", "4e", 0.0215, 0.0746, 0.2241], ["Ge", "4e", 0.304, 0.6955, 0.4908], ["S", "4e", 0.082, 0.664, 0.9496], ["S", "4e", 0.2145, 0.0494, 0.9683], ["S", "4e", 0.4642, 0.751, 0.7555]], "relaxed_in": "r²SCAN+rVV10", "starting_structure": "a calculated one from the Open Quantum Materials Database"}, "values": {"gap_slope_with_pressure_meV_per_GPa": -83.0, "gap_slope_with_log_volume_eV": 1.25, "least_direct_gap_slope_with_log_volume_eV": 1.25, "hydrostatic_bulk_modulus_GPa": 15.1}, "ground_state": {"method": "r²SCAN+rVV10", "program": "dft", "energy_above_hull_meV_per_atom": 83, "band_gap_eV": 2.8, "magnetic_order": "none"}, "notes_on_the_results": {"notes": ["With 2% less and more volume (steps of 0.02 in ln V), and the shape and atoms relaxed, the pressure changes by +0.31 and −0.29 GPa, which is a bulk modulus of 15.1 GPa. Each 1% of volume changes a by 0.28%, b by 0.64% and c by 0.07%, and the angles too.", "The r²SCAN+rVV10 gap changes by −26 meV when squeezed and by +24 meV when stretched, so dE/d ln V is 1.25 eV and dE/dP is −83.0 meV per GPa.", "The gap stays direct, so the least direct gap has nearly the same slope."]}, "run_times": {"this_property": ["r²SCAN+rVV10 relaxation in a fixed cell, 9 runs (20 atoms, 90 k-points): from 12 s (1 step) to 35 s (6 steps) on 16 vCPUs, summing to 3.7 min.", "r²SCAN+rVV10 single point with band energies, 3 runs (20 atoms, 24 k-points, bands at 28 k-points): 8 to 11 s each on 16 vCPUs (AMD EPYC), summing to 28 s.", "Together these used 66 vCPU-minutes."]}}